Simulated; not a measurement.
{"formula": "K2CuCl3", "space_group": "Pnma", "property": "Seebeck coefficient against doping and temperature", "of": {"carriers": "electrons"}, "method": {"name": "Boltzmann equation at a constant relaxation time, on r²SCAN's bands with spin–orbit coupling and without rVV10", "program": "The DFT code and BoltzTraP2 26.3.1", "known_error": "In our only tests with gaps over 1 eV in r²SCAN, on three oxides and TiCoSb, whose gaps reach 2.2 eV, it fell short of all 14 measured coefficients, typically by a third. Our checks add no k-points between the lines that a note describes, so a value can occasionally be off by several times what they show, above all where many bands cross near an edge, as in a supercell."}, "notes": ["Each mass is that of one parabolic band with as many electrons and the same conductivity or Seebeck coefficient.", "The values without an axis are for grains of all orientations side by side.", "While one sign of carrier conducts, the coefficient depends on how the relaxation time changes with energy, and not on its length. The second set of values has scattering in proportion to the density of states, which in doped crystals missed measurements by more, nearly always falling short, and sometimes had the wrong sign.", "The highest power factor is sought among the dopings of 10¹⁷ to 10²¹ per cm³ that give the coefficient the carriers' own sign, and leave the Fermi level within 0.5 eV of the gap.", "Doping only moves the Fermi level in the static crystal's bands, which is crude at 10²¹ per cm³. Phonon drag and polarons are left out, and whether the crystal can be so doped or so heated isn't calculated.", "The remaining notes are on the crystal's structure and ground state.", "r²SCAN+rVV10 puts Cu's and Ag's filled d levels too high, so such a compound's gap is typically 1 to 2 eV too narrow, and can close."], "caution": "Some of these results are doubtful; see the notes after them.", "structure": {"cell": {"a": 11.866, "b": 4.058, "c": 12.431}, "sites": [["K", "4c", 0.0133, 0.25, 0.1746], ["K", "4c", 0.174, 0.25, 0.5189], ["Cu", "4c", 0.2546, 0.25, 0.8014], ["Cl", "4c", 0.1346, 0.25, 0.9484], ["Cl", "4c", 0.2769, 0.25, 0.2107], ["Cl", "4c", 0.4405, 0.25, 0.8604]], "relaxed_in": "r²SCAN+rVV10", "starting_structure": "a calculated one from the Materials Project"}, "values": {"net_doping_per_cm3": [1e+18, 1e+19, 1e+20, 1e+21], "seebeck_coefficient_microvolt_per_K": {"300 K": [-389, -200, -64, null], "600 K": [-482, -287, -118, null], "900 K": [-537, -340, -159, null]}, "seebeck_coefficient_with_scattering_by_density_of_states_microvolt_per_K": {"300 K": [-342, -157, -40, null], "600 K": [-432, -238, -81, null], "900 K": [-484, -288, -113, null]}, "seebeck_coefficient_by_axis_microvolt_per_K": {"a": {"300 K": [-387, -197, -66, null], "600 K": [-481, -286, -120, null], "900 K": [-536, -339, -157, null]}, "b": {"300 K": [-391, -202, -65, null], "600 K": [-484, -289, -119, null], "900 K": [-539, -343, -162, null]}, "c": {"300 K": [-388, -200, -61, null], "600 K": [-481, -286, -116, null], "900 K": [-534, -338, -156, null]}}, "conductivity_over_relaxation_time_1e18_per_ohm_m_s": {"300 K": [0.063, 0.62, 5.8, null], "600 K": [0.06, 0.6, 5.8, null], "900 K": [0.058, 0.58, 5.6, null]}, "conductivity_over_relaxation_time_by_axis_1e18_per_ohm_m_s": {"a": {"300 K": [0.053, 0.52, 4.7, null], "600 K": [0.05, 0.49, 4.7, null], "900 K": [0.048, 0.48, 4.6, null]}, "b": {"300 K": [0.08, 0.8, 7.7, null], "600 K": [0.078, 0.78, 7.6, null], "900 K": [0.076, 0.76, 7.4, null]}, "c": {"300 K": [0.055, 0.55, 5.1, null], "600 K": [0.053, 0.53, 5.0, null], "900 K": [0.051, 0.51, 4.8, null]}}, "fermi_level_above_the_conduction_band_bottom_eV": {"300 K": [-0.05, 0.02, 0.16, null], "600 K": [-0.16, -0.03, 0.15, null], "900 K": [-0.29, -0.1, 0.13, null]}, "conductivity_mass_in_electron_masses": {"300 K": [0.45, 0.45, 0.48, null], "600 K": [0.47, 0.47, 0.49, null], "900 K": [0.48, 0.48, 0.5, null]}, "seebeck_mass_in_electron_masses": {"300 K": [0.44, 0.45, 0.47, null], "600 K": [0.46, 0.46, 0.48, null], "900 K": [0.47, 0.47, 0.48, null]}, "highest_power_factor_over_relaxation_time_1e10_W_per_m_K2_s": {"300 K": 2.8, "600 K": 8.1, "900 K": 14}, "doping_at_that_power_factor_per_cm3": {"300 K": 3e+19, "600 K": 9e+19, "900 K": 1e+20}, "seebeck_coefficient_at_that_power_factor_microvolt_per_K": {"300 K": -128, "600 K": -127, "900 K": -138}, "gap_of_these_bands_eV": 2.63}, "ground_state": {"method": "r²SCAN+rVV10", "program": "dft", "energy_above_hull_meV_per_atom": 0, "magnetic_order": "none"}, "notes_on_the_results": {"notes": ["The bands have a gap of 2.63 eV, against a gap of 2.69 eV without spin–orbit coupling.", "The sums count the calculated bands' states within 1.2 eV of the band edges, with BoltzTraP2's limit on the Fermi function's argument (fd._FD_XMAX) set to 60. For the second set, our script finds the mean squared velocity at each energy in bins of 0.005 meV, on up to eight randomly shifted k-meshes.", "BoltzTraP2 interpolated the bands from 189 k-points that symmetry leaves distinct, and misses further points near the edges by about 1 meV. The crystal's lattice planes lie up to 12.4 Å apart, so each k-point near a band edge was put on a line of 12 across the zone, at right angles to those planes. As a check, the sums were repeated with lines of half as many, and with a Fourier series that is smoother from one line to the next, each time with other random shifts. That changes the given tables of Seebeck coefficients and conductivities by 3% or less, with a coefficient's size taken as at least 86 μV/K and at most 500.", "A null Seebeck coefficient at one doping is where the Fermi level would lie over 0.5 eV beyond the gap, which wasn't calculated."]}, "run_times": {"this_property": ["r²SCAN single point (24 atoms, 20 k-points): 18 s on 4 vCPUs (AMD EPYC).", "r²SCAN single point (24 atoms, 84 k-points): 14 s on 16 vCPUs (AMD EPYC).", "r²SCAN single point with band energies, 2 runs (24 atoms, 20 k-points): 12 s (bands at 12 k-points) and 18 s (bands at 55 k-points) on 16 vCPUs (AMD EPYC).", "r²SCAN+SOC single point with band energies, 3 runs (24 atoms, 20 k-points): from 44 s (bands at 24 k-points) to 94 s (bands at 53 k-points) on 16 vCPUs (Intel Xeon), summing to 3.0 min.", "r²SCAN+SOC single point with band energies (24 atoms, 20 k-points, bands at 121 k-points): 5.8 min on 16 vCPUs (Intel Xeon).", "BoltzTraP2, band interpolation and Boltzmann transport, 3 runs (24 atoms, 24 bands): from 11 s (189 irreducible k-points) to 17 s (135 irreducible k-points) on 4 vCPUs (AMD EPYC), summing to 40 s.", "Together these used 2.6 vCPU-hours."]}}